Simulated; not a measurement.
{"step": "CH2CCCHCHC* → CHCCCHCHC* + H*", "face": "Ir(211)", "about": "Part of a network of reactions for the thermal atomic layer deposition of Ir on itself. The slab was cut from the crystal at rev-vdW-DF2's lattice (a = 3.859 Å), and is 8.5 Å thick, with its lowest 50% of atoms held. It has (111) terraces three atoms wide, between (100) steps. In rev-vdW-DF2's tests of this slab with Cl, CO and an adatom, a finer k-mesh than the energies' moved an energy of adsorption by up to 0.008 eV (0.4%), a wider cell (where the site was the same) by 0.009 eV (0.5%), and more held layers by 0.02 eV (1.2%), where the percentages are of those energies' mean size.", "method": "Plane-wave PAW DFT in our DFT code. rev-vdW-DF2 made the structures and vibrations, from starts that learned potentials proposed, and r²SCAN+rVV10, optB88-vdW and RPBE are single points on those structures. optB88-vdW is close kin to rev-vdW-DF2, so their agreement shows little, and RPBE has no dispersion, so it binds large fragments too weakly. A star marks what is adsorbed. Each fragment is alone in its cell on a clean face, where a film that grows is crowded and rough. Energies are electronic, with no zero-point energy unless they say so. The slab is Ir72, with its lowest 36 atoms held, in a cell of 1.09 nm² by 25 Å, with a dipole correction. Its k-mesh is 2×2 shifted for structures and 3×3 shifted for energies, which are extrapolated from a Gaussian smearing of 0.2 eV. Each energy had a search for lower electronic states. rev-vdW-DF2's also tested for a magnet, and the other methods have spin only where it found one. Wavenumbers are with the slab held still, so by the reduced mass the stretch of a bond to one of its atoms is too low, by up to about half where that atom is much the lighter. Reactants and products are each at their lowest found, and apart, from runs that aren't among those timed here. Atoms count as bonded within 1.22 times the sum of their covalent radii plus 0.1 Å, and hollows of different stacking aren't told apart.", "search": "The learned potential PET-MAD began 18 scans and 40 guesses with the bonds half made, and refined the lowest, which it also tried at 24 other places. Another learned potential climbed from 32 copies of the lowest tops. DFT tried 4 of the lowest paths, and a lower one may exist. Moves between sites and conformers are taken to be faster than the step. One calculator jumped between all these structures, which is the likely cause of any warning on its trajectory's energy.", "known_errors": ["Against 15 barriers of small molecules on Ru, Rh, Ir and NiAl, derived from measurements (three are those of functionals that match molecular beams, one of them RPBE), the mean absolute error was 0.41 eV (46% of the mean size) in rev-vdW-DF2, 0.50 (55%) in r²SCAN+rVV10, 0.35 (39%) in optB88-vdW and 0.16 (18%) in RPBE. On average rev-vdW-DF2 put the 7 from the gas 0.56 eV (77%) too low, the 5 splittings on the surface 0.29 eV (31%) too low and the 3 recombinations 0.28 eV (22%) too high. In rev-vdW-DF2, 29 differences between them of over 0.2 eV (0.87 on average) were 58% off, and 86% had the right sign. So rev-vdW-DF2 missed our pass mark (0.2 eV and 25%, with differences under 50% off and 85% right in sign). RPBE met it. Trends between faces are barely tested. No measured case had a halogen, a precursor or a large ligand, or was on Mo or a silicide.", "A random 162 steps were searched again on PET-MAD alone, about three times as hard and from another seed. In rev-vdW-DF2 its top was over 0.1 eV lower (about 14% of a typical barrier) in 24, and that much higher in 11. Only 10 of the lower ones were converged saddles that lead to the products, and those were at most 0.5 eV lower.", "As a test of the program alone, VASP made r²SCAN+rVV10 single points on the same structures for 1099 steps of smaller fragments without spin. Its barriers differed from our DFT code's by a mean 0.004 eV (0.6% of their mean size), and by at most 0.03."], "outcome": "The top is a saddle that was converged on DFT's forces, with a negative curvature along its mode. DFT relaxations from its two sides gave the structures before and after it. Those could stop at 0.05 eV/Å, so either may be a shelf and no true minimum.", "top_above_the_reactants_eV": {"rev-vdW-DF2": 0.73, "r²SCAN+rVV10": 0.78, "optB88-vdW": 0.72, "RPBE": 0.7, "range": "0.08 eV, 11% of their mean size (0.06 eV without RPBE)"}, "reaction_energy_eV": {"rev-vdW-DF2": -0.33, "r²SCAN+rVV10": -0.42, "optB88-vdW": -0.34, "RPBE": -0.36, "range": "0.09 eV, 25% of their mean size (0.09 eV without RPBE)", "signs": "agree"}, "rates": {"about": "By transition-state theory, at kT/h over the highest in free energy of the top and the two sides, with no tunnelling, diffusion or count of equivalent paths. Where two fragments meet, a constant is per site, and is to be multiplied by both coverages. The adsorbate's atoms vibrate harmonically on a rigid slab, with imaginary modes and those under 50 cm⁻¹ raised to that, which understates the entropy of what is loosely bound.", "°C": [200, 300, 400], "forward": {"rev-vdW-DF2_zero_point_change_to_the_top_eV": -0.14, "rev-vdW-DF2_prefactor_over_the_top_at_300_°C_per_s": "3.0e+13", "log10_rate_constant_per_s": {"rev-vdW-DF2": [7.1, 8.3, 9.2], "r²SCAN+rVV10": [6.6, 7.9, 8.8], "optB88-vdW": [7.2, 8.4, 9.2], "RPBE": [7.4, 8.6, 9.4], "range": [0.8, 0.7, 0.6], "range_without_RPBE": [0.6, 0.5, 0.4]}}, "backward": {"rev-vdW-DF2_zero_point_change_to_the_top_eV": -0.03, "rev-vdW-DF2_prefactor_over_the_top_at_300_°C_per_s": "1.7e+13", "log10_rate_constant_per_s": {"rev-vdW-DF2": [2.2, 4.2, 5.6], "r²SCAN+rVV10": [0.8, 3.0, 4.6], "optB88-vdW": [2.2, 4.2, 5.6], "RPBE": [2.2, 4.2, 5.6], "range": [1.4, 1.2, 1.0], "range_without_RPBE": [1.4, 1.2, 1.0]}}}, "in_rev-vdW-DF2": {"apart": {"CH2CCCHCHC*": "C to 3 Ir; C to 1 Ir (×3); C to 2 Ir (×2)", "CHCCCHCHC*": "C to 3 Ir; C to 1 Ir; C to 2 Ir (×2)", "H*": "H to 2 Ir"}, "along_the_path": {"before": {"eV_against_the_top_on_the_structures_mesh": -0.11, "parting_C8–H9_Å": 1.17, "bonded": "C to 3 Ir; C to 2 Ir (×2); C to 1 Ir; H to 1 Ir"}, "top": {"eV_against_the_top_on_the_structures_mesh": 0.0, "parting_C8–H9_Å": 1.46, "bonded": "C to 3 Ir; C to 2 Ir (×3); H to 1 Ir"}, "after": {"eV_against_the_top_on_the_structures_mesh": -0.94, "parting_C8–H9_Å": 2.95, "bonded": "C to 3 Ir; C to 2 Ir (×2); C to 1 Ir; H to 2 Ir"}}, "at_the_top": {"bonds_to_the_slab_Å": {"C1–Ir(s)": [1.95, 2.05, 2.11], "C6–Ir(s)": [2.11, 2.28], "C7–Ir(s)": [2.02, 2.48], "C8–Ir(s)": [2.11, 2.25], "H9–Ir(s)": [1.68]}, "own_bonds_Å": {"C1–C2": 1.44, "C2–C4": 1.37, "C4–C6": 1.44, "C6–C7": 1.41, "C7–C8": 1.46}, "bader_charge_e": -0.76, "bader_charges_e": {"C1": -0.41, "C2": -0.0, "C4": 0.01, "C6": -0.17, "C7": -0.17, "C8": -0.22}, "work_function_eV": {"clean": 5.53, "with_it": 4.75}, "d_band_centre_of_the_bonded_atoms_when_clean_eV": -2.05, "largest_move_of_a_slab_atom_Å": 0.23, "wavenumbers_cm-1": "765i 90 197 230 288 335 359 384 405 436 504 534 582 673 718 750 872 927 960 1074 1101 1135 1144 1311 1399 1420 1841 2970 3068 3098", "structure_Å": "C1 0.00 0.00 1.08; C2 0.20 -0.69 2.33; H3 0.50 -0.15 3.23; C4 0.02 -2.05 2.26; H5 0.18 -2.72 3.10; C6 -0.33 -2.55 0.95; C7 -0.62 -3.87 0.52; C8 -0.91 -5.14 1.18; H9 0.24 -6.02 1.23; H10 -1.04 -5.11 2.27; Ir(s) -0.85 -1.11 -0.50; Ir(s) 1.77 -0.16 0.06; Ir(s) -0.53 1.59 0.08; Ir(s) 1.30 -2.79 -0.61; Ir(s) -1.18 -3.64 -1.40; Ir(s) -2.67 -5.40 0.04; Ir(s) -0.44 -7.04 0.09"}}, "run_times": ["a search for a fragment's poses with the learned potential PET-MAD (82 atoms): 542 s on 16 vCPUs (AMD EPYC).", "a search for a step's saddles with the learned potential PET-MAD (82 atoms): 528 s on 16 vCPUs (AMD EPYC).", "rev-vdW-DF2 search for a saddle and its ends in our DFT code, with the learned potential PET-MAD choosing the steps, 2 runs (82 atoms): 948 to 4,103 s each on 16 vCPUs (Intel Xeon).", "rev-vdW-DF2 relaxation of a slab in our DFT code (72 atoms): 37 s on 16 vCPUs (AMD EPYC).", "rev-vdW-DF2 single point on a slab in our DFT code, with a search for lower electronic states, 3 runs (72 to 82 atoms): 23 to 458 s each on 16 vCPUs (AMD EPYC).", "r²SCAN+rVV10 single point on a slab in our DFT code, with a search for lower electronic states, 2 runs (72 to 82 atoms): 120 to 838 s each on 16 vCPUs (AMD EPYC, Intel Xeon).", "optB88-vdW single point on a slab in our DFT code, with a search for lower electronic states, 2 runs (72 to 82 atoms): 48 to 58 s each on 16 vCPUs (AMD EPYC).", "RPBE single point on a slab in our DFT code, with a search for lower electronic states, 2 runs (72 to 82 atoms): 37 to 58 s each on 16 vCPUs (AMD EPYC).", "searches for saddles and their ends with a learned potential, and not DFT (82 atoms): 8 s on one shared H100.", "rev-vdW-DF2 force constants of an adsorbate by finite differences in our DFT code, 2 runs (82 atoms): 448 to 669 s each on 16 vCPUs (AMD EPYC, Intel Xeon)."]}